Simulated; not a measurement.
{"series": "Interstitial Li at the perfect screw dislocation (glide set) in diamond-cubic elements", "what_changes": "the host", "about": "These values are gathered from the members' own records, and the series may have further members that aren't given here. A pair of members is compared in the methods that have both. The methods disagree on it if two put it in opposite orders, each by more than any stated margin, and it's otherwise too close to tell if one is within that margin. Signs are counted likewise. A percentage is null where the mean size is within the margin. Agreement between methods doesn't show that they're right.", "quantities": [{"quantity": "the binding energy at the best place found, with the Fermi level at mid-gap unless a note says otherwise, in eV (positive for attraction)", "methods_and_checks": ["Plane-wave PAW DFT, on periodic arrays of dislocations 1 to 4 nm apart. r²SCAN relaxed the structures, and the other methods are single points. This kind of calculation missed its small check against measurements. In Si, r²SCAN binds neutral O 44% and neutral B 90% more strongly than measured, and neutral Au 53% more weakly, though measurements average over sites. A weaker check of sites, mostly against images of nitride alloys, passed with 9 of 10: in eight cases in GaN, AlN and diamond (four from one experiment) r²SCAN puts the solute on the observed side of the core, as its size alone would, and in GaN it picks the dislocation that gathers more Al, but not the one that gathers more Mg. Binding energies in other hosts, and the charge levels, are unchecked."], "members": [{"member": "Si", "note": "Its charge is +1 at the core and +1 in the perfect crystal. Its record lists doubts.", "r²SCAN": 0.49, "HSE06": 0.46, "dielectric-dependent r²SCAN hybrid": 0.48}, {"member": "Ge", "note": "Its charge is +1 at the core and +1 in the perfect crystal. Its Fermi level is 48% of the way up the gap. In r²SCAN the clean cell would itself take up charge at that Fermi level, so the neutral line isn't the true reference there. Its record lists other doubts.", "r²SCAN": 0.43, "HSE06": 0.4, "dielectric-dependent r²SCAN hybrid": 0.42}], "agreement": {"margin": 0.03, "all methods": {"on_each_member's_sign": {"agree": 2, "disagree": 0}, "on_each_pair's_order": {"agree": 1, "disagree": 0}}, "HSE06 against r²SCAN": {"on_each_member's_sign": {"agree": 2, "disagree": 0}, "on_each_pair's_order": {"agree": 1, "disagree": 0}, "mean_difference": -0.03, "mean_absolute_difference_as_percent_of_the_mean_size": 6.5, "mean_absolute_difference_in_changes_between_members_as_percent_of_their_mean_size": 0.0}, "dielectric-dependent r²SCAN hybrid against r²SCAN": {"on_each_member's_sign": {"agree": 2, "disagree": 0}, "on_each_pair's_order": {"agree": 1, "disagree": 0}, "mean_difference": -0.01, "mean_absolute_difference_as_percent_of_the_mean_size": 2.2, "mean_absolute_difference_in_changes_between_members_as_percent_of_their_mean_size": 0.0}}}]}